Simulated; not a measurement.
{"formula": "Zn3Rh3O8", "space_group": "R-3m", "property": "magnetic ground state among collinear orders", "method": {"name": "r²SCAN", "program": "dft", "known_error": "On oxides and halides that come out as metals without a U in our tests, it told rightly whether a magnet has a net moment or is an antiferromagnet in 25 of 44, and gave moments to 32 of 38 that have no magnetic order. Its competing phases and elements may have used any of our builds. Put on one zero, their energies agreed within 0.13 meV per atom in nine of ten, but about one magnetic run in fifty ended in another state."}, "notes": ["The moments are spins alone, and a site's is that within a sphere whose radius is about 0.4 of its atom's shortest bond.", "Without a U, r²SCAN can turn an insulating oxide or halide with moments into a metal.", "r²SCAN can give a metal moments that are too large, or that the real one lacks, and can choose the wrong order."], "caution": "Some of these results are doubtful; see the notes after them.", "values": {"magnetic_order": "antiferromagnetic", "kind_of_order_is_decided_in_this_method": false, "net_moment_μB_per_formula_unit": 0.0, "site_moments_μB": {"Rh": [0.15, -0.15]}, "list_of_orders": [{"order": "the ground state's order (spins opposed in all of the Rh–Rh pairs at 5.12 Å)", "energy_meV_per_magnetic_atom": -0.7}, {"order": "parallel spins", "energy_meV_per_magnetic_atom": 0}, {"order": "no moments", "energy_meV_per_magnetic_atom": 5.9}]}, "structure": {"cell": {"a": 6.061, "c": 14.441}, "sites": [["Zn", "3a", 0, 0, 0], ["Zn", "6c", 0, 0, 0.3812], ["Rh", "9d", 0.5, 0, 0.5], ["O", "6c", 0, 0, 0.241], ["O", "18h", 0.1554, 0.8446, 0.0901]], "relaxed_in": "r²SCAN", "starting_structure": "a calculated one from the Alexandria database"}, "ground_state": {"method": "r²SCAN", "program": "dft", "energy_above_hull_meV_per_atom": 9}, "notes_on_the_results": {"notes": ["By their coarse meshes of k-points, the list's energies can be several meV off.", "The magnetic order is undecided, since the lowest states are too close to rank with confidence. One of them has a net moment of 1.0 μB per formula unit, and the values are for another. Spins are parallel out to 3.03 Å, and opposed in all of the Rh–Rh pairs at 5.12 Å and in none at 5.25 Å. The spins form alternating (001) layers, 4.8 Å apart.", "This is the lowest state found from seven collinear starts. The list's distances and energies, per Rh, are from rougher runs with fewer k-points, on the structure relaxed from parallel spins. With the full k-points, and relaxed only where that promised a gain, this state lies 0.7 meV per Rh below parallel spins. Relaxing this order promised next to no gain, so its structure is the one to which the parallel start relaxed."]}}